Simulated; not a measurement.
{"formula": "RbAuScTe3", "space_group": "P2_1/m", "property": "electric field gradients and quadrupole couplings", "method": {"name": "r²SCAN+rVV10", "program": "dft", "known_error": "These runs use's own PAW data, which differ from the ground state's."}, "notes": ["The gradients are for atoms at rest. Vzz is the tensor's principal value of largest size. A coupling is the size of eQVzz/h, for the isotope's tabulated quadrupole moment Q (Stone, IAEA, INDC(NDS)-0833, 2021). A site's number counts its element's sites in the structure's order.", "Spin–orbit coupling is left out, which can move the gradients at and beside Au and Te. In our tests it moved some heavy elements' by next to nothing, and Bi's in Bi₂Se₃ by over half."], "caution": "Some of these results are doubtful; see the notes after them.", "values": {"sites": {"Rb": {"Vzz_1e21_V_per_m2": -2.17, "asymmetry": 0.24, "isotope": "87Rb", "quadrupole_coupling_size_MHz": 7.01, "highest_NQR_line_MHz": 3.54}, "Au": {"Vzz_1e21_V_per_m2": -12.2, "asymmetry": 0.13, "Vzz_axis": "towards a neighbouring Te", "isotope": "197Au", "quadrupole_coupling_size_MHz": 162, "highest_NQR_line_MHz": 81.1}, "Sc": {"Vzz_1e21_V_per_m2": -1.82, "asymmetry": 0.66, "isotope": "45Sc", "quadrupole_coupling_size_MHz": 9.68, "highest_NQR_line_MHz": 1.98}, "Te1": {"Vzz_1e21_V_per_m2": 23.6, "asymmetry": 0.42}, "Te2": {"Vzz_1e21_V_per_m2": -13.8, "asymmetry": 0.62}, "Te3": {"Vzz_1e21_V_per_m2": -35.7, "asymmetry": 0.29}}}, "structure": {"cell": {"a": 9.559, "b": 4.138, "c": 10.559, "beta": 113.06}, "sites": [["Rb", "2e", 0.2173, 0.25, 0.2569], ["Au", "2e", 0.0767, 0.25, 0.6036], ["Sc", "2e", 0.6781, 0.25, 0.149], ["Te", "2e", 0.1191, 0.25, 0.8737], ["Te", "2e", 0.5384, 0.25, 0.8472], ["Te", "2e", 0.7556, 0.25, 0.4455]], "relaxed_in": "r²SCAN+rVV10", "starting_structure": "a calculated one from the Alexandria database"}, "ground_state": {"method": "r²SCAN+rVV10", "program": "dft", "energy_above_hull_meV_per_atom": 56, "magnetic_order": "none"}, "notes_on_the_results": {"notes": ["By Löwdin's projections in the DFT code, Au's d orbitals hold 9.72 electrons, and dxy + dx²−y² − (dxz + dyz)/2 − dz² is −0.04, with z along the axis of Vzz. These counts move charge from anions to cations, so they compare only between sites with like neighbours, and to about 0.03 electron. A positive imbalance makes Vzz more positive, but uneven p orbitals, which aren't counted, often outweigh it.", "The gradient at Au is less sure than the known error says. Those of linear gold(I) were 11 to 38% too small, and those of square-planar gold(III) up to 1.9 mm/s off, most of all where the measured one is near zero.", "At Rb, Sc, Te1, Te2 and Te3, a coarser mesh of k-points may change the gradient by up to a quarter, or by 0.04 × 10²¹ V/m² where it is small."]}, "run_times": {"this_property": ["r²SCAN+rVV10 single point with electric field gradients (12 atoms, 480 k-points): 27 s on 16 vCPUs (Intel Xeon).", "r²SCAN+rVV10 single point with electric field gradients on a coarser k-mesh as a check (12 atoms, 240 k-points): 71 s on 4 vCPUs (Intel Xeon).", "r²SCAN+rVV10 single point (12 atoms, 240 k-points): 36 s on 16 vCPUs (Intel Xeon).", "Together these used 22 vCPU-minutes."]}}